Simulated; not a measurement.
{"title": "A matched pair for the selective deposition of HfO₂: HfCl₄, with BuSH as the inhibitor, on Cu(111) and on GaN", "precursor": "HfCl₄ [hafnium tetrachloride]", "inhibitor": "BuSH [butanethiol]", "co-reactant": "H₂O [water]", "series": ["Selective deposition: HfCl₄ [hafnium tetrachloride], after BuSH [butanethiol], on two surfaces. The first is bare Cu(111), and the second is each member in turn"], "method": "Plane-wave PAW DFT, on periodic slabs. Learned potentials quenched any glass and proposed the poses and paths, and r²SCAN+rVV10 refined the lowest, so it gives the structures, bond lengths and charges. The other functionals' energies are single points on those structures, with hybrids only where the slab has a gap. A lower pose or path may exist, and only a few sorts of first reaction were searched. On a layer those were up to three sorts at what is left of the surface, and one attack on the inhibitor.", "known_errors": "Such calculations failed our test of whether they predict a measured selectivity. A kinetic rule, which we fixed beforehand, turned their energies into a call of growth on one surface, on the other, or with no selectivity. It was right for 22 of 50 published cases (44%), where always saying “no selectivity” is right for 25. Of the 25 selective cases it got 6 and had 3 backwards, and it called 9 of the other 25 selective. Where all the functionals agreed it was right for 19 of 38. On 24 further cases it got 11, as does that same guess. This tests the slabs, the energies and that rule together, and says nothing of any one energy's accuracy. The simpler comparisons of rates that are given here weren't tested themselves, and neither they nor the methods' agreement should be read as a forecast of whether or where a film grows. Each surface is one small, ideal patch, which is taken to stay as it is. A rate is that of the most reactive site that was found, however scarce, so a face with few such sites can seem as reactive as one with many. Steps, grain boundaries, dirt, later reactions, the precursor's decomposition in the gas and the growth of nuclei are left out, so a ratio of first steps' rates isn't a film's selectivity. This method's transition states missed our check against measurements: r²SCAN+rVV10 put 18 of 19, mostly of small molecules on silicon and metals, lower against the gas than experiments do, and was off by 0.38 eV on average (76% of their mean size, or 3.7 decades in a rate at 250 °C), and rev-vdW-DF2 by 0.30 eV (59%). A second check judged r²SCAN+rVV10's mean errors by pass marks that we fixed beforehand. Its measurements are mostly of small molecules, and its desorptions mostly of weakly bound ones, near 200 K. The 55 free-energy barriers to desorption from metals were 22% off, mostly too high, which passes, but is no better than guessing one value for all (rev-vdW-DF2 was 30% off, mostly too low, and misses). Without Au and Ag r²SCAN+rVV10's error is 32%, which would miss. The 31 on bare oxides and graphite were 18% off, which passes (rev-vdW-DF2 was 29% off, and misses). The 20 prefactors of desorption were 1.5 decades off, mostly too high, which only just passes, but is no better than guessing one value for all. The 16 free-energy barriers to a first reaction on metals were 26% off, mostly too low, which misses (rev-vdW-DF2 was 26% off, mostly too low, and misses). The 14 free-energy barriers to a layer's decomposition on metals were 51% off, mostly too high, which misses, and is no better than guessing one value for all (rev-vdW-DF2 was 50% off, and misses). The worst was four times too high, in a perfect layer that left its fragments no free site, and 3 more layers gave no value. The 10 chances that a precursor reacts at a collision were 4.2 decades off, too high in 8, which misses, and is no better than guessing one value for all (rev-vdW-DF2 was 4.0 decades off, too high in 8, and misses). About half of those references are our estimates from the dose that saturates a face, whereas the calculation is for its best site. The 12 chances that H₂ or CH₄ reacts at a collision with a metal were 1.6 decades off, too high in 12, which passes (rev-vdW-DF2 was 1.0 decades off, too high in 10, and passes). The 43 full layers' densities were 27% off, which misses. On metals the outcome was right for 42 of 43 molecules that react on heating, and 18 of 27 that leave whole, which misses. Another 5 of its slowest cases hadn't ended. No rate was checked for a precursor of Mo, Ru or Hf, on a native oxide, or for any precursor on a layer. The GaN slab isn't in its lowest form. The values here count from the slab as it was prepared, unless they say otherwise.", "definitions": "Energies are electronic ones, in eV, with no zero-point term. A binding energy, a top and a reaction energy count from the surface and the molecule apart, and are negative where they lie lower. A reaction's top is its highest saddle, or what stands in for one, and its products may lie higher still. Its barrier is that top above the whole molecule's bound state, as it's given. No barrier was searched between that state and the gas or a path's start, so the desorption barrier is taken as the binding's size. A reaction's values are those of the site where its path was followed, and its product may lie lower at another. A table of the fastest reaction's rates takes each method's own fastest at each temperature. But on a layer each reaction's way in from the gas was followed too, and gives the top where it's the harder step. A layer's loss counts from the intact layer, with any co-reactant apart. It's that of one of the better-held molecules, so a weaker one may go sooner, and the last ones later. A method that has no value for it is given r²SCAN+rVV10's in the fates. Those and the uptakes are a freshly dosed layer's, before any co-reactant. A star marks what is bound to the surface, and ·H a molecule or ligand that has taken up a hydrogen.", "rates": {"about": "Rates are by transition-state theory, from each named method's energies on r²SCAN+rVV10's structures, with a value for each temperature. The spread is the range of the methods' logarithms. rev-vdW-DF2 and optB88-vdW are close kin, so their agreement shows little. Gases are ideal, with their translation, rigid rotation, symmetry number and spin. Calculated vibrations are r²SCAN+rVV10's harmonic ones, of the whole molecule and of the surface's light atoms that it engages. A small imaginary one counts as real, and any under 50 cm⁻¹ is raised to that. Vibrations from the clean face are r²SCAN+rVV10's harmonic ones for the same sort of state without the inhibitor, so they leave out any entropy that crowding takes. Estimated vibrations come from a rule of ours, which turns a gas's rigid motions into soft vibrations and is fitted to calculated ones, so their prefactors are only typical ones. On 919 calculated states, most of them outside that fit, it misses the free energy's thermal part by 12% on average (about 13-fold in a rate at 280 °C), and by far more with bulky ligands, so it's shifted to match a like calculated state where there is one. Every site is taken to cover 0.2 nm², to match the calculated one, to ignore its neighbours and to trap each molecule that strikes it while it's empty. Desorption follows from that by detailed balance. “At once” marks a constant over kT/h, about 10¹³ s⁻¹, where this theory fails and no spread is given. A reaction's rate is how fast an unreacted site is converted for good, if that were its only reaction. A product can fall back until its by-product leaves, or until a further step uses it up, which is assumed to take a second. Only the time that a site spends unreacted is counted, so a rate can exceed that step's. A layer's group that leaves as a molecule counts as lost only once it's in the gas. An H atom that splits off an arriving molecule on a metal is assumed not to return. The rate includes the wait for a molecule, so it can't exceed the collisions, and methods that all reach that limit may still differ on the barrier. Tunnelling, other conformers and a weakly bound molecule's free gliding are left out, so the spread isn't the whole error. These are single steps on an ideal face, and not rates of growth.", "celsius": [150, 250, 350], "pressures_Pa": {"precursor": 10, "inhibitor": 100, "co-reactant": 100}}, "surfaces": {"Cu(111)": {"is": "bare Cu(111)", "work_function_eV": {"r²SCAN+rVV10": 4.93}}, "GaN": {"is": "GaN(0001), with OH on three in four of the top Ga atoms and H₂O on the rest", "note": "The slab is undoped, so the field of the crystal's spontaneous polarisation isn't screened by carriers.", "slab's_band_edges_from_the_vacuum_eV": {"r²SCAN+rVV10": {"highest_filled": -6.6, "lowest_empty": -3.56}, "HSE06-D3(BJ)": {"highest_filled": -7.2, "lowest_empty": -3.44}}}}, "precursor_on_the_clean_surfaces": {"Cu(111)": {"cell": "0.88 nm², 64 atoms before the gas, 4×4 k-points and 510 eV", "whole_molecule": {"held_by": "4 bonds between its Hf and the face's Cu and 3 bonds between its Cl and the face's Cu", "shortest_distances_Å": {"its Hf to the face's Cu": 2.51, "its Cl to the face's Cu": 2.43}, "its_most_stretched_bond": "Hf–Cl, by 8%", "bader_charge_of_the_bound_molecule_e": -0.3, "binding_energy_eV": {"r²SCAN+rVV10": -1.24, "rev-vdW-DF2": -0.72, "optB88-vdW": -0.78, "spread": "0.52 eV (42%)"}, "vibrations": "calculated", "desorption": {"log10_prefactor_per_second_at_250_C": 16.5, "log10_rate_constant_per_second": {"r²SCAN+rVV10": [3.0, 5.6, 7.4], "rev-vdW-DF2": [9.2, 10.6, 11.6], "optB88-vdW": [8.5, 10.1, 11.1], "spread": [6.2, 5.0, 4.2]}}}, "fastest_reaction_by_r²SCAN+rVV10_at_250_C": {"equation": "HfCl₄ → HfCl₃* + Cl*", "doubts": ["Some of these results are doubtful; see the notes after them."], "sort": "scission of its Hf–Cl bond", "lengths_at_its_top_Å": {"Hf–Cl, parting": 2.95}, "bader_charge_of_the_gas's_atoms_at_its_end_e": -0.21, "reaction_energy_eV": {"r²SCAN+rVV10": -1.19, "rev-vdW-DF2": -0.71, "optB88-vdW": -0.77, "spread": "0.48 eV (40%)"}, "vibrations": "calculated", "log10_prefactor_per_second_at_250_C": 12.8, "notes_on_the_results": {"doubts": ["By r²SCAN+rVV10 at 250 °C its product mostly falls back, so its rate rests on the assumed further step, and would be higher if that is quicker, as when its parts move apart on the metal or one of them desorbs."]}}}, "GaN": {"cell": "1.05 nm², 132 atoms before the gas, 2×2 k-points and 540 eV", "doubts": ["Some of these results are doubtful; see the notes after them."], "whole_molecule": {"held_by": "3 bonds between its Hf and the face's O and 7 hydrogen bonds between its Cl and the face's H", "shortest_distances_Å": {"its Hf to the face's O": 2.14, "its Cl to the face's H": 1.99}, "its_most_stretched_bond": "Hf–Cl, by 16%", "bader_charge_of_the_bound_molecule_e": -0.07, "binding_energy_eV": {"r²SCAN+rVV10": -2.13, "rev-vdW-DF2": -1.71, "optB88-vdW": -1.92, "HSE06-D3(BJ)": -2.29, "ωB97M-V": -2.25, "spread": "0.58 eV (27%)"}, "vibrations": "calculated"}, "fastest_reaction_by_r²SCAN+rVV10_at_250_C": {"equation": "O–H* + HfCl₄ → O–HfCl₃* + HCl", "sort": "exchange of its Cl with the face's O–H", "lengths_at_its_top_Å": {"O–H, parting": 0.99, "H–Cl, forming": 1.95, "Hf–O, forming": 2.13}, "reaction_energy_with_the_by_product_in_the_gas_eV": {"r²SCAN+rVV10": -1.71, "rev-vdW-DF2": -1.39, "optB88-vdW": -1.57, "HSE06-D3(BJ)": -1.88, "ωB97M-V": -1.86, "spread": "0.49 eV (29%)"}, "desorption_barrier_of_the_by_product_eV": {"r²SCAN+rVV10": 0.34, "rev-vdW-DF2": 0.31, "optB88-vdW": 0.36, "HSE06-D3(BJ)": 0.35, "ωB97M-V": 0.26, "spread": "0.10 eV (29%)"}, "vibrations": "calculated", "log10_prefactor_per_second_at_250_C": 12.4, "notes_on_the_results": {"doubts": ["A path with a saddle 0.34 eV lower was passed over, for its poorer product or its other stages."]}}, "notes_on_the_results": {"doubts": ["2 of the face's protons moved to, or well towards, another atom under the bound molecule. The binding includes that, and no barrier to it was searched for."]}}}, "inhibitor_on_the_clean_surfaces": {"Cu(111)": {"cell": "0.88 nm², 64 atoms before the gas, 4×4 k-points and 510 eV", "whole_molecule": {"held_by": "1 bond between its S and the face's Cu", "shortest_distances_Å": {"its S to the face's Cu": 2.34}, "bader_charge_of_the_bound_molecule_e": 0.05, "binding_energy_eV": {"r²SCAN+rVV10": -1.14, "rev-vdW-DF2": -0.9, "optB88-vdW": -1.0, "spread": "0.24 eV (21%)"}, "vibrations": "calculated", "desorption": {"log10_prefactor_per_second_at_250_C": 17.3, "log10_rate_constant_per_second": {"r²SCAN+rVV10": [4.6, 7.0, 8.7], "rev-vdW-DF2": [7.4, 9.3, 10.6], "optB88-vdW": [6.3, 8.4, 9.9], "spread": [2.8, 2.3, 1.9]}}}, "fastest_reaction_by_r²SCAN+rVV10_at_250_C": {"equation": "BuSH → SBu* + H*, by S–H scission", "doubts": ["Some of these results are doubtful; see the notes after them."], "sort": "scission of its S–H bond", "lengths_at_its_top_Å": {"S–H, parting": 1.67}, "bader_charge_of_the_gas's_atoms_at_its_end_e": -0.68, "reaction_energy_eV": {"r²SCAN+rVV10": -1.89, "rev-vdW-DF2": -1.42, "optB88-vdW": -1.44, "spread": "0.47 eV (25%)"}, "vibrations": "calculated", "log10_prefactor_per_second_at_250_C": 13.1, "notes_on_the_results": {"doubts": ["Its reaction energy is that of a lower form of the product, to which no way was calculated."]}}, "other_reactions": [{"equation": "BuSH → SH* + C₄H₉*", "doubts": ["Some of these results are doubtful; see the notes after them."], "r²SCAN+rVV10": {"reaction_energy_eV": -1.34}, "notes_on_the_results": {"doubts": ["At 250 °C its product mostly falls back.", "Its reaction energy is that of a lower form of the product, to which no way was calculated."]}}]}, "GaN": {"cell": "1.05 nm², 132 atoms before the gas, 2×2 k-points and 540 eV", "whole_molecule": {"held_by": "1 hydrogen bond between its S and the face's H and 1 hydrogen bond between its H and the face's O", "shortest_distances_Å": {"its S to the face's H": 2.25, "its H to the face's O": 2.01}, "bader_charge_of_the_bound_molecule_e": 0.03, "binding_energy_eV": {"r²SCAN+rVV10": -0.66, "rev-vdW-DF2": -0.58, "optB88-vdW": -0.75, "HSE06-D3(BJ)": -0.67, "ωB97M-V": -0.61, "spread": "0.17 eV (26%)"}, "vibrations": "calculated", "desorption": {"log10_prefactor_per_second_at_250_C": 17.3, "log10_rate_constant_per_second": {"r²SCAN+rVV10": [10.8, 12.1, 12.9], "rev-vdW-DF2": [11.7, 12.8, "at once"], "optB88-vdW": [9.7, 11.2, 12.2], "HSE06-D3(BJ)": [10.6, 11.9, 12.8], "ωB97M-V": [11.4, 12.5, "at once"], "spread": [2.0, 1.6, null]}}}, "fastest_reaction_by_r²SCAN+rVV10_at_250_C": {"equation": "OH* + BuSH → SBu* + H₂O", "sort": "condensation of its S–H with the face's O–H group", "lengths_at_its_top_Å": {"S–H, parting": 1.95, "H–O, forming": 0.99, "Ga–S, forming": 2.92}, "desorption_barrier_of_the_by_product_eV": {"r²SCAN+rVV10": 0.56, "rev-vdW-DF2": 0.5, "optB88-vdW": 0.53, "HSE06-D3(BJ)": 0.51, "ωB97M-V": 0.46, "spread": "0.10 eV (18%)"}, "vibrations": "calculated", "log10_prefactor_per_second_at_250_C": 10.6, "notes_on_the_results": {"doubts": ["A path with a saddle 0.56 eV lower was passed over, for its poorer product or its other stages."]}}}}, "inhibitor_layers": {"Cu(111)": {"form": "a layer of C₄H₉S from BuSH, held by S–Cu bonds (BuSH → C₄H₉S* + ½ H₂)", "molecules_in_the_cell": 9, "molecules_per_nm2": 6.1, "height_Å": 7.9, "bonds_to_the_face": {"S–Cu": {"for_each_molecule": 3.0, "mean_Å": 2.31}}, "share_of_the_face_hidden_from_above": 0.97, "widest_opening_from_above_Å": 0.4, "widest_opening_with_one_missing_Å": 2.2, "energy_of_adding_the_first_eV": {"r²SCAN+rVV10": -1.59, "rev-vdW-DF2": -1.2, "optB88-vdW": -1.23, "spread": "0.39 eV (25%)"}, "loss_by_heat": {"equation": "C₄H₉S* → C₄H₉* + S*", "doubts": ["Some of these results are doubtful; see the notes after them."], "reaction_energy_eV": {"r²SCAN+rVV10": 1.39, "rev-vdW-DF2": 1.29, "optB88-vdW": 1.25, "spread": "0.14 eV (10%)"}, "vibrations": "calculated and estimated", "log10_rate_of_crossing_its_top_per_molecule_per_second": {"r²SCAN+rVV10": [-5.1, -1.6, 0.7], "rev-vdW-DF2": [-3.7, -0.5, 1.7], "optB88-vdW": [-3.4, -0.3, 1.9], "spread": [1.7, 1.3, 1.2]}, "notes_on_the_results": {"doubts": ["By r²SCAN+rVV10 at 250 °C its product mostly falls back, so its rate of crossing is an upper limit on its decomposing by this path.", "In C₄H₉S* → C₄H₉* + S* nothing was followed to the gas. Its products lie where the path ended, which may be far above their lowest places. So the molecule may decompose nearly as fast as it crosses that top."]}}, "loss_by_H₂O": {"equation": "C₄H₉S* + H₂O → BuSH + OH*", "doubts": ["Some of these results are doubtful; see the notes after them."], "reaction_energy_with_the_by_product_in_the_gas_eV": {"r²SCAN+rVV10": 1.75, "rev-vdW-DF2": 1.65, "optB88-vdW": 1.76, "spread": "0.11 eV (6%)"}, "the_same_with_the_product_settled_to_a_lower_form_which_the_rates_do_not_use_eV": {"r²SCAN+rVV10": 1.51, "rev-vdW-DF2": 1.42, "optB88-vdW": 1.52, "spread": "0.10 eV (7%)"}, "vibrations": "calculated", "notes_on_the_results": {"doubts": ["A stretch of its way has no located saddle, and a higher one may lie there.", "This is of H₂O's binding. No bound state of the whole molecule was found."]}}}, "GaN": {"form": "a layer of C₄H₉S from BuSH, held by S–Ga bonds, in place of some of the face's OH (BuSH + OH* → C₄H₉S* + H₂O)", "doubts": ["Some of these results are doubtful; see the notes after them."], "molecules_in_the_cell": 3, "molecules_per_nm2": 2.9, "height_Å": 5.8, "bonds_to_the_face": {"S–Ga": {"for_each_molecule": 1.0, "mean_Å": 2.28}}, "share_of_the_face_hidden_from_above": 0.63, "widest_opening_from_above_Å": 5.4, "widest_opening_with_one_missing_Å": 5.8, "face's_protons_left_in_the_cell": {"O–H": 12}, "energy_of_adding_the_first_eV": {"r²SCAN+rVV10": -0.26, "rev-vdW-DF2": -0.26, "optB88-vdW": -0.32, "HSE06-D3(BJ)": -0.46, "ωB97M-V": -0.26, "spread": "0.20 eV (77%)"}, "notes_on_the_results": {"doubts": ["By r²SCAN+rVV10 this form wouldn't be taken up in 100 s at 100 Pa and then stay for a second, between 100 and 300 °C, so the layer may not form.", "The layer that we call full hides 63% of the face, not counting the face's own groups, and has an opening 5.4 Å wide. Molecules in another form might fill that."]}}}, "precursor_on_a_full_layer": {"Cu(111)": {"note": "These take the layer as given, though r²SCAN+rVV10 doesn't show it to stay at 350 °C.", "cell": "1.48 nm², with 234 atoms in the slab and its layer, 2×2 k-points and a cutoff of 510 eV", "whole_molecule": {"held_by": "no bond or hydrogen bond, going by distances", "shortest_distances_Å": {"its Hf to an inhibitor's H": 2.91}, "height_of_its_Hf_above_the_undisturbed_layer's_highest_heavy_atom_Å": 3.7, "bader_charge_of_the_bound_molecule_e": -0.02, "binding_energy_eV": {"r²SCAN+rVV10": -0.3, "rev-vdW-DF2": -0.29, "optB88-vdW": -0.44, "spread": "0.15 eV (50%)"}, "vibrations": "estimated", "desorption": {"log10_rate_constant_per_second": {"r²SCAN+rVV10": ["at once", "at once", "at once"], "rev-vdW-DF2": ["at once", "at once", "at once"], "optB88-vdW": [12.5, "at once", "at once"]}}}, "fastest_reaction_by_r²SCAN+rVV10_at_250_C": {"equation": "HfCl₄ → HfCl₃* + Cl*", "doubts": ["Its way in between the inhibitors wasn't followed all the way from the gas, and may have a higher point.", "Some of these results are doubtful; see the notes after them."], "sort": "scission of its Hf–Cl bond", "lengths_at_its_top_Å": {"Hf–Cl, parting": 3.44}, "vibrations": "from the clean face and estimated", "log10_prefactor_per_second_at_250_C": 12.7, "notes_on_the_results": {"doubts": ["Its product is a neutral HfC₄H₉SCl₃ with no bond to the face or the layer, which could desorb. That wasn't calculated, so its rate isn't that of anything's staying, and leaves out any escape before that product falls back.", "The search moved inhibitors by up to 2.3 Å across the face, and the energies include that. No barrier to those moves was calculated, so the layer may block more than this shows.", "Other bonds changed too, or an inhibitor was pushed up, and the energies include that."]}}}, "GaN": "It wasn't calculated, since this layer isn't shown to stay at any of these temperatures, by any of the methods."}, "precursor_on_a_layer_with_one_molecule_missing": {"Cu(111)": {"note": "These take the layer as given, though r²SCAN+rVV10 doesn't show it to stay at 350 °C.", "cell": "1.48 nm², with 220 atoms in the slab and its layer, 2×2 k-points and a cutoff of 510 eV", "not_searched": ["The products of scission of its Hf–Cl bond didn't keep their bonds as DFT relaxed them."], "whole_molecule": {"held_by": "no bond or hydrogen bond, going by distances", "shortest_distances_Å": {"its Hf to an inhibitor's H": 3.04}, "height_of_its_Hf_above_the_undisturbed_layer's_highest_heavy_atom_Å": 1.5, "bader_charge_of_the_bound_molecule_e": 0.01, "binding_energy_eV": {"r²SCAN+rVV10": -0.52, "rev-vdW-DF2": -0.45, "optB88-vdW": -0.69, "spread": "0.24 eV (46%)"}, "vibrations": "estimated", "desorption": {"log10_prefactor_per_second_at_250_C": 16.5, "log10_rate_constant_per_second": {"r²SCAN+rVV10": [11.6, 12.6, "at once"], "rev-vdW-DF2": [12.4, "at once", "at once"], "optB88-vdW": [9.6, 10.9, 11.8], "spread": [2.8, null, null]}}}}, "GaN": "It wasn't calculated, since this layer isn't shown to stay at any of these temperatures, by any of the methods."}, "comparison": {"about": "These are calculated steps on ideal slabs, and no forecast of whether or where a film grows, even where the methods agree. A rule that we built on such steps called 22 of 50 published cases of selective deposition rightly (44%), where always saying “no selectivity” gets 25. What follows comes from the same states as the rates above. The precursor's uptake is how often an empty site gains it for at least a second. Where the bound molecule stays that long, every collision is assumed to count, less any that a calculated saddle before that state turns back. Otherwise it's the collisions times the chance of its likeliest reaction that leaves its central atom there. It has a range where a product can fall back or carry that atom off, or where the whole molecule, if it ignored its neighbours, would fill most sites but leaves within a second, as the further step that uses that state up takes a second or no time. Where r²SCAN+rVV10 has a by-product leave within that second, its calculated exit is the further step, and gives no range. By our own criterion the inhibitor stays where a lone molecule takes the layer's form within 100 s at 100 Pa, and then can't return to the gas within a second. A form that loses an H to a metal, or an acidic one to a bare metallic nitride's N or a metal's adsorbed O (whose hop to the metal is assumed), stays instead unless it's over 0.2 eV uphill in free energy, with that H adsorbed or gone as H₂ at 0.1 Pa, and always where we lack the H's energy. The layer is then taken to be complete, unless heat removes one of its molecules, or takes one over the top of a scission on a metal (other than a β hydrogen's), within a second, which may only thin it, and the precursor then has no rate. Nor has it where a form that wouldn't last crosses such a top, or loses one of two fragments other than H, sooner than it returns to the gas. Otherwise, where no form stays the surface is taken to be clean, though a few molecules may still break there, and where only another form does, whose layer wasn't calculated, the precursor has no rate. A layer is full by our own cut-off on what a further molecule gains, and a missing molecule's site is as it was before the inhibitor came. Further bonds, cross-links and reactions of a molecule's leftover ligands are left out, and only a few sorts of loss were searched. A form that has given off a by-product is assumed not to return, though on a hydroxylated oxide it might, by taking a neighbouring OH's proton.", "the_inhibitor's_fate": {"Cu(111)": {"r²SCAN+rVV10": ["stays", "stays", "may decompose"], "rev-vdW-DF2": ["stays", "stays", "may decompose"], "optB88-vdW": ["stays", "stays", "thins or decomposes"]}, "GaN": {"r²SCAN+rVV10": ["reacts too slowly to stay", "reacts too slowly to stay", "reacts too slowly to stay"], "rev-vdW-DF2": ["reacts too slowly to stay", "reacts too slowly to stay", "reacts too slowly to stay"], "optB88-vdW": ["reacts too slowly to stay", "reacts too slowly to stay", "reacts too slowly to stay"], "HSE06-D3(BJ)": ["reacts too slowly to stay", "reacts too slowly to stay", "reacts too slowly to stay"], "ωB97M-V": ["reacts too slowly to stay", "reacts too slowly to stay", "reacts too slowly to stay"]}}, "log10_of_the_precursor's_uptake_on_Cu(111)_over_that_on_GaN": {"without the inhibitor": {"r²SCAN+rVV10": ["-3.0 to 0.0", "-5.5 to 0.0", "-7.2 to 0.0"], "rev-vdW-DF2": ["-8.8 to 0.0", "-10.2 to 0.0", "-11.1 to -0.1"], "optB88-vdW": ["-8.1 to 0.0", "-9.6 to 0.0", "-10.6 to 0.0"], "spread": [5.8, 4.7, 3.9]}}, "at_250_C": {"the inhibitor": "By r²SCAN+rVV10, on Cu(111) the inhibitor stays, and on GaN it reacts too slowly to stay. On Cu(111) heat breaks up a better-held molecule of the layer in very roughly 10^2 s (C₄H₉S* → C₄H₉* + S*, +1.4 eV), though its fragments lie so high, where its path ended, that they would nearly always rejoin. What that leaves can differ from the calculated gap.", "without the inhibitor": "By r²SCAN+rVV10, on Cu(111) the precursor is taken up by reacting (HfCl₄ → HfCl₃* + Cl*), at about 10^-1 s⁻¹, or at about 10^4 s⁻¹ if that product, which can fall back, is used up at once. On GaN the precursor binds by 2.1 eV and stays, and is assumed to be taken up at every collision, which is an upper limit, as any barrier on its way in is left out. Its calculated uptake is left undecided between the two by all 3 methods."}}, "run_times": {"about": "Measured hours of all the calculations that this pair draws on, most of which other records share. A card is a GPU.", "programs": ["dft", "dft", "PET-MAD-S 1.6.0", "dft-python", "simple-dftd3 1.7"], "r²SCAN+rVV10": {"core_hours": 1417.31}, "rev-vdW-DF2": {"core_hours": 194.45}, "optB88-vdW": {"core_hours": 187.97}, "HSE06-D3(BJ)": {"core_hours": 169.71}, "ωB97M-V": {"core_hours": 506.51}, "searches, and other runs": {"core_hours": 1072.69, "card_hours": 0.23}}}